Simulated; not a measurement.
{"formula": "Ag2SiTe3", "space_group": "Cc", "property": "lattice thermal conductivity", "of": {"temperature_K": 600}, "method": {"name": "the phonons' Boltzmann equation with three-phonon, four-phonon and isotope scattering, and wave-like tunnelling between branches, on forces from r²SCAN+rVV10", "program": "The DFT code, phono3py 4.13 and FourPhonon 1.3, with our own scripts for the force constants", "known_error": "In our tests near 300 K, some in PBEsol, crystals that were too anharmonic for this method or had imaginary modes came out at 0.3 to 4 times the measured value."}, "notes": ["The crystal is taken as perfectly ordered, and any mixing of its elements on one kind of site, as in a solid solution, would usually lower the conductivity, and greatly if their masses differ widely.", "An element's sites are numbered in the order in which the structure lists them.", "Wavevectors q are in the reciprocal axes of the conventional cell. After ≡ comes the shortest equivalent one.", "The values leave out spin–orbit coupling.", "The remaining notes are on the crystal's structure and ground state.", "r²SCAN+rVV10 puts Cu's and Ag's filled d levels too high, so such a compound's gap is typically 0.6 to 1.1 eV too narrow, and can close.", "With spin–orbit coupling a gap in r²SCAN+rVV10 is usually too narrow, so it needn't be nearer the real one than the gap without."], "caution": "Some of these results are doubtful; see the notes after them.", "values": {"conductivity_W_per_m_K": null}, "structure": {"cell": {"a": 7.431, "b": 13.48, "c": 7.399, "beta": 105.87}, "sites": [["Ag", "4a", 0, 0.0958, 0], ["Ag", "4a", 0.0325, 0.2654, 0.5385], ["Si", "4a", 0.0421, 0.42, 0.0421], ["Te", "4a", 0.3884, 0.4161, 0.1143], ["Te", "4a", 0.3988, 0.0695, 0.1777], ["Te", "4a", 0.4135, 0.2321, 0.6507]], "relaxed_in": "r²SCAN+rVV10", "starting_structure": "a guess, made by putting other elements into another crystal's structure, and relaxing or resizing it with learned potentials"}, "ground_state": {"method": "r²SCAN+rVV10", "program": "dft", "energy_above_hull_meV_per_atom": 21, "magnetic_order": "none"}, "notes_on_the_results": {"notes": ["The conductivity isn't settled, since in displacements as large as thermal motion's at 600 K the cubic forces are 33.2% of the harmonic ones, and we trust force constants of the lattice at rest only up to 30%. The fitted force constants give no imaginary phonon.", "Its phonons' widths are on average 26.8% of their frequencies, counting none as over 100%, where we trust this perturbation theory only up to 8%. Without four-phonon scattering, whose calculated rates are unsure once they are so high, the mean width would be 15.0%. The solution itself came to 0.26 W/(m K), as a mean over directions. That and the figures below may be far off, and count as no values. In our tests, crystals that were too anharmonic mostly came out at 0.4 to 0.9 times their measured conductivities, but CuI at 4 times. The force constants were fitted to the forces in 142 randomly displaced supercells, with Born charges found by perturbation theory with r²SCAN.", "By direction, the solution came to 0.23 W/(m K) along a, 0.29 along b and 0.27 along c.", "The heat capacity is 1.38 MJ/(m³ K). In displacements as large as classical thermal motion's, the cubic forces are 33% of the harmonic ones. The strongest bonds set that figure, which says little of a loosely held atom. Over all the modes, most of which carry little heat, the phonons' widths are on average 26.8% of their frequencies, and would be 15.0% without four-phonon scattering. Four-phonon collisions make 45% of the scattering of those that carry the heat.", "Half of the heat is carried by phonons below 25 cm⁻¹, and nine tenths below 286, in a spectrum that reaches 387 and whose widest gap runs from 158 to 261. Half is carried by free paths of over 0.74 nm, in modes that hold 1.5% of the heat capacity. Half is carried by phonons that are faster than 1.1 km/s, and half by those that live longer than 0.77 ps. These medians follow whichever modes still carry the heat, so more scattering can raise them.", "By frequency, in steps of 50 cm⁻¹ from zero, the shares of the heat are 64, 14, 3, 0, 0, 11 and 5%, with 3% above 350. By branch, counted from the lowest at each wavevector, the first 6 carry 14, 29, 5, 6, 3 and 1%, and the other 30 together 42%.", "These are the 8 modes with the largest shares of the heat on this mesh of 810 wavevectors, each with its number of equivalent wavevectors, its frequency, speed and lifetime, and their joint share: branch 2 at q = (0, 1/5, 0), ×2, 9 cm⁻¹, 1.7 km/s, 25 ps, 5.6%; branch 2 at q = (0, 0, 1/9), ×2, 8 cm⁻¹, 1.5 km/s, 26 ps, 4.3%; branch 2 at q = (0, 1/5, 1/9), ×4, 13 cm⁻¹, 1.6 km/s, 9.9 ps, 3.6%; branch 2 at q = (1/9, 0, 0), ×2, 7 cm⁻¹, 1.3 km/s, 23 ps, 3.0%; branch 1 at q = (0, 1/5, 0), ×2, 6 cm⁻¹, 1.2 km/s, 20 ps, 2.3%; branch 2 at q = (1/9, 1/5, 0), ×4, 13 cm⁻¹, 1.7 km/s, 4.8 ps, 1.9%; branch 2 at q = (1/9, 0, −1/9), ×2, 10 cm⁻¹, 2.1 km/s, 4.3 ps, 1.6%; branch 1 at q = (0, 1/5, 1/9), ×4, 9 cm⁻¹, 1.7 km/s, 3.6 ps, 1.4%. The modes nearest Γ also stand for the longer waves that the mesh misses, so their shares, and those of the lowest frequencies, depend on the mesh. The four-phonon rates are sampled at random, so the lifetime and share of a mode that is scattered mostly that way can be far off.", "It would be 27% higher without four-phonon scattering, the same with one isotope of each element, and the same by relaxation times, which treat every collision as resisting the flow. Tunnelling between modes gives 75% of it, or 0.20 W/(m K), which is left out of the shares of the heat above. Our own correction for the longest sound waves, which phono3py's mesh samples poorly, gives 3% of the conductivity. In grains of 100 nm, whose walls scatter every phonon, it is 0.26 W/(m K), or 100% as much. That includes 0.20 W/(m K) of tunnelling, which was calculated again with the walls' scattering added to the modes' widths. Of the heat in those grains, tunnelling aside, half is carried below 27 cm⁻¹ and nine tenths below 288, and the lowest three branches carry 44%. With tunnelling, the conductivity within such a grain is 0.23 W/(m K) along a, 0.28 along b and 0.26 along c. Tunnelling isn't calculated again for the mean values without four-phonon scattering and with one isotope of each element, but is held at 0.20 W/(m K).", "By the fitted force constants, the lowest optical mode at Γ is 16 cm⁻¹, with 59% of its kinetic energy on Ag (31% on Ag1 and 28% on Ag2) and 40% on Te (20% on Te3 and 16% on Te1); and the lowest mode of the waves that double the cell, at the zone-boundary point q = (1, 0, 0) ≡ (0, 1, 0), is 10 cm⁻¹, with 63% of its kinetic energy on Ag (34% on Ag1 and 29% on Ag2) and 37% on Te (14% on Te3 and 13% on Te2). Under 40 cm⁻¹ the fit can be off by tens of cm⁻¹, and can hide a weak instability. A mode can be low because its atoms are heavy, so these shares needn't show which atom is held most loosely.", "At 600 K its phonons are strongly damped. Heat then also shifts their frequencies, which is left out, and can change the value by a third or more.", "A separate calculation of its harmonic spectrum, by frozen waves, found no imaginary mode at its own wavevectors.", "The remaining notes are on the crystal's structure and ground state.", "Another structure of this formula, one built by analogy with a form of Ag₂SiS₃, in space group P2_1/c, lies 6 meV per atom below the crystal."]}, "run_times": {"this_property": ["Drawing of randomly displaced supercells: 2 s on 4 vCPUs (AMD EPYC).", "r²SCAN+rVV10 single point, 146 runs: from 8 s (36 atoms, 9 k-points) to 38 s (60 atoms, 2×2×2 k-mesh) on 16 vCPUs, summing to 44 min.", "r²SCAN DFPT permittivity and Born charges with their ground state (12 atoms, 5×5×5 k-mesh, further k-points of its own for the field's response): 4.7 min on 16 vCPUs (AMD EPYC).", "phono3py and FourPhonon, phonon Boltzmann transport with three-phonon scattering and randomly sampled four-phonon processes, after a fit of force constants to given forces (12 atoms, 810 three-phonon q-points): 9.1 min on 16 vCPUs (AMD EPYC).", "Together these used 15 vCPU-hours."]}}